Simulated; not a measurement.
{"formula": "Co2SiO4", "space_group": "Pnma", "property": "the elastic constants, and the bulk, shear and Young's moduli", "method": {"name": "small strains, starting from the crystal as relaxed in r²SCAN+D3", "program": "our DFT code", "run_in": "r²SCAN+D3", "as_run": ["Our DFT code strained the relaxed crystal, in r²SCAN+D3."], "in_general": "The cell is strained slightly along each independent direction, its atoms are relaxed, and the elastic constants are read from the stresses, in the ground state's own method and magnetic order. The moduli are Hill's means for a dense polycrystal at 0 K. They say how a perfect crystal gives at first, and nothing of when it yields or breaks. Our DFT code, VASP or ABINIT gives the forces and stresses, and our own scripts fit the constants to them. Outside our DFT code they also relax the atoms, and they correct VASP's stress for its cutoff."}, "notes": ["Our DFT code strained the relaxed crystal, in r²SCAN+D3."], "caution": "Some of these results are doubtful; see the notes after them.", "structure": {"cell": {"a": 10.192, "b": 5.971, "c": 4.784}, "sites": [["Co", "4a", 0, 0, 0], ["Co", "4c", 0.2208, 0.25, 0.492], ["Si", "4c", 0.4027, 0.25, 0.9293], ["O", "4c", 0.0506, 0.25, 0.7138], ["O", "4c", 0.4075, 0.25, 0.2679], ["O", "8d", 0.1669, 0.5327, 0.2817]], "relaxed_in": "r²SCAN+D3", "starting_structure": "a measured one from the Crystallography Open Database"}, "values": {"bulk_modulus_in_GPa": null, "shear_modulus_in_GPa": null, "Young's_modulus_in_GPa": null}, "notes_on_the_results": {"notes": ["Stiffness: a strain of about 1% moves atoms by up to 0.05 Å, which gains up to 4 meV per atom, so the crystal is unstable or nearly so, and there are no reliable elastic constants.", "A linear fit to the stresses all the same gives, in GPa, C₁₁ = 261, C₁₂ = 163, C₁₃ = 170, C₂₂ = 290, C₂₃ = 152, C₃₃ = 348, C₄₄ = 53.5, C₅₅ = 52.1, C₆₆ = 36.7 (atoms relaxed under strains of about 1%, x along a and y in the plane of a and b). Hill's mean of those gives a bulk modulus of 207 GPa and a shear modulus of 54.1 GPa. These numbers may be far off, and don't count as results."], "on_the_method": {"caveats": ["D3's coefficients change steeply with this crystal's size, which may have given it a false cell, energy, modulus or magnetic order."]}}, "run_times": {"this_calculation": ["Our DFT code, r²SCAN+D3 relaxation in a fixed cell for the elastic constants, 7 runs (28 atoms, 180 k-points, spin-polarised): from 8.8 min (12 steps) to 29 min (18 steps) on 16 vCPUs, summing to 2.5 h.", "Our DFT code, r²SCAN+D3 single point for the elastic constants (28 atoms, 180 k-points, spin-polarised): 91 s on 16 vCPUs (AMD EPYC).", "Together these used 40 vCPU-hours."]}}